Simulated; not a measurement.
{"formula": "Sc4Pd2Cu", "space_group": "R-3m", "property": "relaxed structure and formation energy", "method": {"name": "r²SCAN", "program": "dft", "known_error": "On alloys and other crystals with few anions or none in our tests, it missed measured formation enthalpies by 0.05 eV per atom and volumes by 1.5% on average. Its competing phases and elements may have used any of our builds. Put on one zero, their energies agreed within 0.13 meV per atom in nine of ten, but about one magnetic run in fifty ended in another state."}, "notes": ["A learned potential took the relaxation's first steps, and DFT finished it. No distortion of lower symmetry was looked for, except any that an order of spins or orbitals brings, so the crystal may be unstable against one.", "The hull is built from a list of measured and predicted phases of these elements, in the same method. Most of those were relaxed by a learned potential and then loosely by DFT, which in a few left the potential's cell as it was.", "In our tests the cohesive energies of 22 transition metals missed by 0.4 eV per atom on average, and a compound carries its elements' errors in proportion.", "The states at the Fermi level are averaged over about 0.1 eV.", "A label such as Sc1 counts that element's sites, in the structure's order.", "The formation energy is relative to hcp Sc (ferromagnetic in r²SCAN, unlike the real metal; the moments lower that metal by about 40 meV per Sc atom), fcc Pd (ferromagnetic in r²SCAN, unlike the real metal; the moments lower that metal by about 10 meV per Pd atom) and fcc Cu.", "Our list of phases has no other structure of this formula, so none was compared."], "structure": {"cell": {"a": 4.603, "c": 22.331}, "sites": [["Sc", "6c", 0, 0, 0.1265], ["Sc", "6c", 0, 0, 0.3773], ["Pd", "6c", 0, 0, 0.2525], ["Cu", "3a", 0, 0, 0]], "relaxed_in": "r²SCAN", "before_relaxation": {"source": "a calculated one from the Alexandria database", "space_group": "R-3m", "cell": {"a": 4.637, "c": 22.431}, "sites": [["Sc", "6c", 0, 0, 0.1267], ["Sc", "6c", 0, 0, 0.3774], ["Pd", "6c", 0, 0, 0.252], ["Cu", "3a", 0, 0, 0]]}}, "values": {"formation_energy_eV_per_atom": -0.543, "energy_above_hull_meV_per_atom": 78, "cohesive_energy_eV_per_atom": 4.57, "band_gap_eV": 0.0, "states_at_fermi_level_per_eV_per_atom": 0.7, "unenhanced_sommerfeld_coefficient_mJ_per_K2_per_mol_of_atoms": 1.65, "density_g_per_cm3": 5.55, "volume_Å3_per_atom": 19.51, "magnetic_order": "none", "dimensions_of_bonding": 3, "is_polar": false, "nearest_neighbours_Å": {"Sc–Pd": 2.78, "Sc–Cu": 2.82}, "neighbours": {"Sc1": "4 Pd (1 at 2.82 and 3 at 2.85 Å), 1 Cu at 2.82 Å and 6 Sc (3 at 3.21 and 3 at 3.23 Å)", "Sc2": "4 Pd (3 at 2.78 and 1 at 2.79 Å), 3 Cu at 2.83 Å and 6 Sc (3 at 3.23 and 3 at 3.31 Å)", "Pd": "8 Sc at 2.78 to 2.85 Å and 3 Cu at 3.21 Å", "Cu": "8 Sc (2 at 2.82 and 6 at 2.83 Å) and 6 Pd at 3.21 Å"}, "lowest_mixture_of_other_formulas": [{"formula": "Sc2Pd", "space_group": "Fd-3m", "share_of_atoms": 0.429, "formation_energy_eV_per_atom": -0.662, "structure_is_from": "the Materials Project"}, {"formula": "Sc4Pd3Cu", "space_group": "P4/mmm", "share_of_atoms": 0.327, "formation_energy_eV_per_atom": -0.749, "structure_is_from": "Alexandria"}, {"formula": "Sc6PdCu5", "space_group": "Cmmm", "share_of_atoms": 0.245, "formation_energy_eV_per_atom": -0.378, "structure_is_from": "Alexandria"}], "energy_above_that_mixture_meV_per_atom": 78}, "notes_on_the_results": {"notes": ["No lower state came from starting with parallel or opposed spins."]}, "run_times": {"relaxation_and_ground_state": ["The learned potential PET-MAD, first guess at the structure, which DFT may not use (7 atoms): 12 s on 4 vCPUs (AMD EPYC).", "r²SCAN single point, 11 runs: from 12 s (7 atoms, 256 k-points, light settings) to 51 s (14 atoms, 128 k-points, spin-polarised, light settings) on 4 vCPUs (Intel Xeon), summing to 4.7 min.", "r²SCAN relaxation (7 atoms, 256 k-points, 6 steps): 22 s on 4 vCPUs (Intel Xeon).", "r²SCAN single point with band energies (7 atoms, 392 k-points, bands at 154 k-points): 33 s on 4 vCPUs (Intel Xeon).", "Together these used 23 vCPU-minutes."]}}